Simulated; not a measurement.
{"formula": "Ca2PdSi", "space_group": "R3m", "property": "relaxed structure and formation energy", "method": {"name": "r²SCAN+rVV10", "program": "dft", "known_error": "On layered crystals in our tests, it missed measured formation enthalpies by 0.08 eV per atom and volumes by 1.9% on average. Its competing phases and elements may have used any of our builds. Put on one zero, their energies agreed within 0.13 meV per atom in nine of ten, but about one magnetic run in fifty ended in another state."}, "notes": ["A learned potential took the relaxation's first steps, and DFT finished it. No distortion of lower symmetry was looked for, except any that an order of spins or orbitals brings, so the crystal may be unstable against one.", "The hull is built from a list of measured and predicted phases of these elements, in the same method. Most of those were relaxed by a learned potential and then loosely by DFT, which in a few left the potential's cell as it was.", "In our tests the cohesive energies of 22 transition metals missed by 0.4 eV per atom on average, and a compound carries its elements' errors in proportion.", "The states at the Fermi level are averaged over about 0.1 eV.", "A label such as Ca1 counts that element's sites, in the structure's order."], "structure": {"cell": {"a": 4.191, "c": 22.468}, "sites": [["Ca", "3a", 0, 0, 0], ["Ca", "3a", 0, 0, 0.1691], ["Pd", "3a", 0, 0, 0.4174], ["Si", "3a", 0, 0, 0.7516]], "relaxed_in": "r²SCAN+rVV10", "before_relaxation": {"source": "a guess, made by putting other elements into a known structure and scaling its cell", "space_group": "R3m", "cell": {"a": 4.151, "c": 23.085}, "sites": [["Ca", "3a", 0, 0, 0], ["Ca", "3a", 0, 0, 0.1688], ["Pd", "3a", 0, 0, 0.4174], ["Si", "3a", 0, 0, 0.7512]]}}, "values": {"formation_energy_eV_per_atom": -0.616, "energy_above_hull_meV_per_atom": 101, "cohesive_energy_eV_per_atom": 4.04, "band_gap_eV": 0.0, "states_at_fermi_level_per_eV_per_atom": 0.58, "unenhanced_sommerfeld_coefficient_mJ_per_K2_per_mol_of_atoms": 1.38, "density_g_per_cm3": 3.13, "volume_Å3_per_atom": 28.48, "magnetic_order": "none", "dimensions_of_bonding": 2, "is_polar": true, "nearest_neighbours_Å": {"Pd–Si": 2.42, "Ca–Pd": 3.07, "Ca–Si": 3.07}, "neighbours": {"Ca1": "3 Pd at 3.07 Å and 3 Si at 3.08 Å", "Ca2": "3 Si at 3.07 Å and 3 Pd at 3.08 Å", "Pd": "3 Si at 2.42 Å and 6 Ca (3 at 3.07 and 3 at 3.08 Å)", "Si": "3 Pd at 2.42 Å and 6 Ca (3 at 3.07 and 3 at 3.08 Å)"}, "shortest_distances_of_other_pairs_Å": {"Ca–Ca": 3.8}, "lowest_mixture_of_other_formulas": [{"formula": "Ca2Pd2Si", "space_group": "Fdd2", "share_of_atoms": 0.625, "formation_energy_eV_per_atom": -0.814, "structure_is_by_analogy": true}, {"formula": "Ca2Si", "space_group": "Pnma", "share_of_atoms": 0.375, "formation_energy_eV_per_atom": -0.555, "structure_is_from": "the Materials Project"}], "energy_above_that_mixture_meV_per_atom": 101}, "notes_on_the_results": {"notes": ["The strongest bonds, judged by their lengths, form layers, and the shortest contact between those is Ca–Ca at 4.41 Å.", "The formation energy is relative to fcc Ca, fcc Pd (ferromagnetic in r²SCAN+rVV10, unlike the real metal; the moments lower that metal by about 10 meV per Pd atom) and diamond Si.", "Another structure of this formula, one from Alexandria in space group P2_1/m, lies 39 meV per atom below the crystal. That structure has a formation energy of −0.655 eV per atom and 24.3 Å³ per atom, and is listed with 8 atoms in its primitive cell. On its own mesh of k-points, that structure's gap is zero in r²SCAN+rVV10.", "No moments survive from a start with parallel spins."]}, "run_times": {"relaxation_and_ground_state": ["The learned potential PET-MAD, first guess at the structure, which DFT may not use (4 atoms): 17 s on 4 vCPUs (AMD EPYC).", "r²SCAN+rVV10 single point, 3 runs (4 atoms): from 5 s (338 k-points, light settings) to 8 s (338 k-points, spin-polarised, light settings) on 4 vCPUs, summing to 20 s.", "r²SCAN+rVV10 relaxation (4 atoms, 392 k-points, 6 steps): 14 s on 4 vCPUs (AMD EPYC).", "r²SCAN+rVV10 relaxation (4 atoms, 2,048 k-points, 6 steps): 15 s on 16 vCPUs (AMD EPYC).", "r²SCAN+rVV10 single point with band energies (4 atoms, 400 k-points, bands at 213 k-points): 13 s on 4 vCPUs (AMD EPYC).", "Together these used 8.3 vCPU-minutes."]}}